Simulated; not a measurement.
{"formula": "YPd4Sn3", "space_group": "Pm", "property": "orbital make-up of the electronic states", "method": {"name": "r²SCAN, with Löwdin's projections of the states", "program": "our DFT code", "known_error": "In our tests on 61 crystals, our DFT code and VASP agreed within 0.05 eV on a centre and 1 point on a share nine times in ten, but another choice of orbitals often changes a share by 10 to 60% of itself, and typically moves a centre by 0.1 eV, or by 0.3 for an early metal's d and 0.7 for a metal's p."}, "notes": ["Our DFT code projects the states on free atoms' orbitals, made orthogonal by Löwdin's method, and our own script averages over energy, so counts and shares are approximate.", "A shell's centre is the mean energy of the middle 80% of its filled states, over all its element's atoms, and its marks are the means around their 10% and 90% points. Its count includes its share of the bonds, so a formally empty shell has one too.", "Energies are from the Fermi level, and states are counted down to −12 eV, or −17 for Y 4d, Sn 5s and Sn 5p. A shell may have gaps between its marks, so its centre is a mean and needn't be a level. Weight in a distant band can pull a mark far out, and the centre too.", "Densities of states are of both spins, and are converged to about 5%, except beside narrow peaks and in dips. Those at the Fermi level are averaged over about 0.1 eV, so beside a steep edge they take in its tail.", "The rest of the states lies in shells that aren't named, such as most elements' outer s, or in no orbital, as between the atoms. Most metals' empty p shells aren't projected on, so their neighbours' counts and shares take in part of that weight.", "The d shell of Y is wide enough to take in part of the neighbours' states, so its weight in the filled states and at the Fermi level can be too high.", "These states are calculated without spin–orbit coupling, which would split Sn 5p."], "values": {"filled_shells": {"Y 4d": {"electrons_per_atom": 2.0, "centre_eV": -2.89, "lower_mark_eV": -6.7, "upper_mark_eV": -0.5}, "Pd 4d": {"electrons_per_atom": 9.3, "centre_eV": -3.45, "lower_mark_eV": -4.9, "upper_mark_eV": -2.0}, "Sn 5s": {"electrons_per_atom": 1.4, "centre_eV": -7.68, "lower_mark_eV": -9.7, "upper_mark_eV": -1.9}, "Sn 5p": {"electrons_per_atom": 2.6, "centre_eV": -3.41, "lower_mark_eV": -6.3, "upper_mark_eV": -0.6}}, "states_at_the_fermi_level_per_eV_per_atom": 0.37, "mean_states_per_eV_per_atom_in_ranges_from_the_fermi_level": {"−1.5 to 0 eV": 0.45, "−0.3 to 0 eV": 0.34, "0 to 0.3 eV": 0.36, "0 to 1.5 eV": 0.41}, "shares_at_the_fermi_level_percent": {"Sn 5p": 38, "Pd 4d": 26, "Y 4d": 15, "Sn 5s": 9, "the rest": 11}, "states_at_the_fermi_level_per_eV_per_atom_of_its_element": {"Y 4d": 0.45, "Pd 4d": 0.19, "Sn 5s": 0.09, "Sn 5p": 0.38}}, "structure": {"cell": {"a": 5.553, "b": 4.437, "c": 6.31, "beta": 93.31}, "sites": [["Y", "1a", 0, 0, 0], ["Pd", "1a", 0.3507, 0, 0.6459], ["Pd", "1a", 0.4882, 0, 0.1637], ["Pd", "1b", 0.0143, 0.5, 0.6941], ["Pd", "1b", 0.8018, 0.5, 0.2454], ["Sn", "1a", 0.8145, 0, 0.5062], ["Sn", "1b", 0.2878, 0.5, 0.3434], ["Sn", "1b", 0.5319, 0.5, 0.8638]], "relaxed_in": "r²SCAN", "starting_structure": "a calculated one from the Open Quantum Materials Database"}, "ground_state": {"method": "r²SCAN", "program": "our DFT code", "energy_above_hull_meV_per_atom": 66, "magnetic_order": "none"}, "notes_on_the_results": {"notes": ["Within 1.5 eV of the Fermi level the density of states, per eV and atom and averaged over about 0.1 eV, is highest (0.54) at +1.20 eV. Within 1.5 eV of the Fermi level it is lowest (0.33) at +0.35 eV."]}, "run_times": {"this_property": ["Our DFT code, r²SCAN single point with density of states (8 atoms, 336 k-points, 1,980-point k-mesh for the density of states): 63 s on 16 vCPUs (AMD EPYC)."]}}